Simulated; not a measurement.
{"formula": "Sc3PtAg2", "space_group": "P4/mmm", "property": "plasma frequency and Fermi velocity", "method": {"name": "r²SCAN", "program": "The DFT code and BoltzTraP2 26.3.1", "known_error": "In our tests on 28 metals, its plasma frequencies missed the measured ones by 13% in the median and were mostly too high, most of all in the magnets Fe and FeSn, at 1.7 and 2.6 times the measured."}, "notes": ["BoltzTraP2 interpolated the bands from 1050 irreducible k-points. The sums over the Fermi surface are at 300 K, without spin–orbit coupling. The plasma frequency is Drude's, unscreened. All electrons are taken to have one mean free path λ, which isn't calculated. Correlations that make electrons heavier are left out."], "structure": {"cell": {"a": 3.355, "c": 10.201}, "sites": [["Sc", "1a", 0, 0, 0], ["Sc", "2g", 0, 0, 0.3457], ["Pt", "1d", 0.5, 0.5, 0.5], ["Ag", "2h", 0.5, 0.5, 0.1709]], "relaxed_in": "r²SCAN", "starting_structure": "a calculated one from the Alexandria database"}, "values": {"plasma_frequency_eV": 5.2, "rms_fermi_velocity_1e5_m_per_s": 5.49, "resistivity_times_mean_free_path_1e-16_ohm_m2": 10.5, "lowest_plasma_frequency_eV": 4.46, "highest_plasma_frequency_eV": 5.53, "resistivity_times_mean_free_path_along_best_axis_1e-16_ohm_m2": 9.49, "resistivity_times_mean_free_path_along_worst_axis_1e-16_ohm_m2": 13.5}, "ground_state": {"method": "r²SCAN", "program": "dft", "energy_above_hull_meV_per_atom": 44, "magnetic_order": "none"}, "notes_on_the_results": {"notes": ["The plasma frequency is 5.53 eV in the ab plane and 4.46 along c, with a root mean square of 5.20. On their own k-mesh, these sums have 0.66 states per eV and atom at the Fermi level.", "The resistivity times λ is 9.49 × 10⁻¹⁶ Ω m² in the ab plane and 13.5 along c, with a harmonic mean of 10.5."]}, "run_times": {"this_property": ["r²SCAN single point with band energies, 2 runs (6 atoms, 392 k-points): 19 s (bands at 72 k-points) and 26 s (bands at 180 k-points) on 4 vCPUs (Intel Xeon).", "r²SCAN single point with band energies, 5 runs (6 atoms, 392 k-points): from 11 s (bands at 424 k-points) to 22 s (bands at 320 k-points) on 16 vCPUs (Intel Xeon), summing to 76 s.", "BoltzTraP2, band interpolation and Boltzmann transport, 4 runs (6 atoms, 6 bands): from 8 s (180 irreducible k-points) to 14 s (1,050 irreducible k-points) on 4 vCPUs (AMD EPYC), summing to 42 s.", "Together these used 26 vCPU-minutes."]}}